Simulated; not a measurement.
{"property": "core-level binding energies and their shifts (XPS)", "surface": "bare monoclinic HfO₂(-111)", "species": "Hhfac (hexafluoroacetylacetone (enol)), after a reaction on the surface. It is split into C5HF6O2 (bonded to the surface's Hf) and H (bonded to the surface's O). Within the adsorbate 1 O–H bond opened.", "structure_from": "r²SCAN+rVV10 in our DFT code relaxed it, after a search with a learned potential. That search was for the whole adsorbate and met this product on the way, so other products may lie lower, and the barrier to it wasn't calculated. In that functional it lies at -2.99 eV from the clean slab and the free adsorbate.", "series": ["Core levels of the products of the adsorption of the β-diketones on bare monoclinic HfO₂(-111), changing the end groups", "Core levels of the products of the adsorption of Hhfac on bare oxides, changing the oxide", "Core levels of the products of the adsorption of Hhfac on monoclinic HfO₂(-111), changing how the surface is ended"], "slab": "The slab was cut from the bulk crystal, with 3 trilayers, of which the lowest is held. Its back is bare and relaxed. Here its cell has 74 O, 36 Hf, 5 C, 6 F and 2 H in all, on 1.31 nm², which makes 0.76 of the added species per nm².", "definition": "A binding energy is the energy that takes one electron out of that atom's core shell, with the other electrons relaxed and the nuclei held, as in the main line of an X-ray photoelectron spectrum (XPS). It counts from the clean face's vacuum level, with the substrate's own lines held where they are on the clean face, as spectra are aligned in practice. A measured spectrum counts from the sample's Fermi level, and so lies several eV lower, so it's the distances between the lines here, the substrate's included, that compare with one. A shift is this line less the other, so that a positive one is a higher binding energy. Its initial-state part is the change in the depth of the shell's Kohn–Sham level without a hole, and its final-state part is the rest, which is negative where the hole is better screened. Satellites, multiplets and vibrations are left out.", "method": "Plane-wave PAW DFT in VASP 6.6.1, in r²SCAN, HSE06 and PBEsol, all on that one structure, with a cutoff of 450 eV, real-space projectors, Gaussian smearing of 0.05 eV, the Γ point, and the Coulomb kernel cut off across the vacuum. The PAW files are O, Hf_sv_GW, C, F and H. Each energy is the difference of two self-consistent total energies, with and without the hole (ΔSCF). The hole is spherical and has no spin, and the rest of the core is frozen. The runs have no spin. The electron leaves the slab. Our own classical correction turns the thin slab, with a hole in every cell, into a thick solid with one hole. It treats the hole as a charge in a layered dielectric (after Komsa and Pasquarello, Phys. Rev. Lett. 110, 095505, 2013), whose permittivity is the slab's own answer to a field in r²SCAN. With a hole the bands' fillings are held, with few or no empty bands, so VASP's warnings of too few bands and of their order are expected. The energy is minimised until a step gains under 3 meV, or for at most 16 steps (twice, if those still gain over 30), in PBEsol from the ground state's orbitals, and then in each other functional from the last one's. That aims at the state which grows out of the ground state, though where the hole pulls an empty level down, electrons can drift into it. Charges are Bader's, from critic2, and count the hole's own. They're only a rough guide to a shift, since a hole makes its atom's basin swell, and the border between two atoms of one element moves easily. So a species' gain of Bader electrons overstates what the hole draws from the slab, most of all where its atom is bonded to the surface. A bond here is a distance within about 0.4 Å of the sum of two covalent radii.", "scale": "The calculation gives only differences, so each functional is made to match one measured line of each element, which no shift depends on: F 1s at 694.31 eV in HF gas (as given by Beach, 1985); O 1s at 539.9 eV in H2O gas (as given by Ozaki et al., 2016); C 1s at 290.84 eV in CH4 gas (as given by Wang and Chong, 2025); Hf 4f7/2 at 14.2 eV from the Fermi level in hafnium (as given by the X-Ray Data Booklet), with HSE06 made to match r²SCAN on HfCl4 gas instead. ", "known_errors": "Our lab check was on OH, water and small molecules on oxides, half of them on TiO₂. r²SCAN missed 14 measured shifts between two lines of one element in one sample by 0.30 eV on average, or 11% of their mean size (HSE06 by 0.31 eV and PBEsol by 0.29 eV), and by 1.1 at most, and had the right sign in 14 of the 14 of 0.2 eV or more. It missed 4 distances between lines of unlike elements by 0.34 eV on average, or 0.16% (HSE06 by 0.26 eV and PBEsol by 0.53 eV), and by 0.5 at most. That met our own marks. It had no case like this one, with such a species on this sort of substrate, so these values' errors may be larger. A transition metal's own line in a compound is less sure: r²SCAN missed 6 measured shifts of Ti, Cr, Fe and Co between gases by 0.45 eV on average, or 18% (HSE06 by 0.30 eV). The scale of Hf is set in a metallic crystal, and carries over to other materials less well. On such scales r²SCAN's binding energies of gases were off from measurements by -0.1 to +0.1 eV for Sn, -1.2 to -0.3 eV for Ti, -1.1 to -0.3 eV for Cr, +0.3 to +0.4 eV for Fe and +0.2 to +0.9 eV for Co (at most 0.3%), and no other element was tested. A distance between such a line and another element's has that error too, and shifts between like compounds should be surer. On the molecules by which we chose the PAW files, r²SCAN's shifts differed on average from those of all-electron PySCF, whose whole core relaxes, by 0.03 eV for F (3%; 8 molecules; 0.01 eV in the final-state part alone), 0.03 eV for O (2%; 8 molecules; 0.05 eV in the final-state part alone), 0.05 eV for C (1%; 10 molecules; 0.03 eV in the final-state part alone) and 0.04 eV for Hf (2%; 3 molecules; 0.25 eV in the final-state part alone). In tests on a few insulators and semiconductors, a line moved by 0.03 eV on average and 0.16 at most with the holes twice as far apart, at the same coverage (21 holes, in PBEsol); by 0.03 eV on average and 0.10 at most with a thicker slab (9 holes, in PBEsol); by 0.01 eV on average and 0.08 at most with a finer k-mesh (15 holes, in PBEsol); by 0.03 eV on average and 0.13 at most with a cutoff of 600 eV and exact projectors (9 holes, in r²SCAN). Between our thin slabs of one compound, the distance of the substrate's own lines from each other varies by up to about 0.4 eV (0.7 in SrTiO₃). No shift of a surface species from a free molecule was checked against measurements, and such a one also has the error of the face's vacuum level. The lines are for this coverage, and include the field of the species in the other cells. In three PBEsol tests outside metals, a quarter of the coverage moved a line by 0.14 to 0.37 eV, or 14 to 27% of the species' change to the vacuum level. A line also depends on its structure: bonds 0.02 Å shorter moved one molecule's Hf 4f by 0.22 eV.", "substrate": {"about": "Its own lines are of a hole on one atom near the clean slab's middle, which is only 4 Å under its outermost atoms, moved by their initial-state shifts to the mean of that element's atoms there.", "binding_energy_eV": {"Hf 4f7/2": {"r²SCAN": 21.57, "HSE06": 21.54, "PBEsol": 21.24}, "O 1s": {"r²SCAN": 535.48, "HSE06": 535.48, "PBEsol": 535.65}}, "standard_deviation_of_those_atoms'_levels_in_r²SCAN_eV": {"Hf": 0.1, "O": 0.33}, "electronic_permittivity_in_the_slab's_middle_in_r²SCAN": 4.5, "change_of_the_vacuum_level_from_the_clean_face's_in_r²SCAN_eV": -0.27}, "lines": [{"line": "F 1s", "atom": "F1", "which_is": "F in C5HF6O2, bonded to C, and to Hf of the surface", "atoms_like_it_with_itself": 1, "bond_lengths_ang": {"C": [1.38], "surface Hf": [2.48]}, "height_over_the_clean_face's_outermost_heavy_atom_ang": 1.3, "binding_energy_eV": {"r²SCAN": 693.75, "HSE06": 693.77, "PBEsol": 693.64}, "shifts": [{"from": "free Hhfac's F bonded to C (the mean of 6 such atoms, at 694.49 eV in r²SCAN, which lie from 694.41 to 694.63)", "eV": {"r²SCAN": -0.74, "HSE06": -0.76, "PBEsol": -0.81}, "initial-state_part_in_r²SCAN_eV": 0.82, "final-state_part_in_r²SCAN_eV": -1.56}], "in_r²SCAN": {"bader_charge_without_and_with_the_hole_e": [-0.68, 0.03], "species'_gain_of_bader_electrons_with_the_hole": 0.1, "correction_for_the_hole's_images_already_included_eV": 2.64}}, {"line": "O 1s", "atom": "O2", "which_is": "O in C5HF6O2, bonded to C, and to Hf of the surface", "atoms_like_it_with_itself": 2, "bond_lengths_ang": {"C": [1.24], "surface Hf": [2.2]}, "height_over_the_clean_face's_outermost_heavy_atom_ang": 1.3, "doubt": "Its energy was slow to settle, probably as electrons drifted into a level that the hole pulls down. So every functional's value may include some or all of that transfer, and a measured line may be split, or lie higher. ", "binding_energy_eV": {"r²SCAN": 537.41, "HSE06": 537.38, "PBEsol": 537.42}, "shifts": [{"from": "the substrate's own line", "eV": {"r²SCAN": 1.93, "HSE06": 1.9, "PBEsol": 1.77}, "initial-state_part_in_r²SCAN_eV": 1.21, "final-state_part_in_r²SCAN_eV": 0.72}, {"from": "free Hhfac's O bonded to C", "eV": {"r²SCAN": -1.49, "HSE06": -1.53, "PBEsol": -1.52}, "initial-state_part_in_r²SCAN_eV": -0.12, "final-state_part_in_r²SCAN_eV": -1.37}], "in_r²SCAN": {"bader_charge_without_and_with_the_hole_e": [-1.2, -0.73], "species'_gain_of_bader_electrons_with_the_hole": 0.2, "range_of_the_like_atoms'_initial-state_shifts_from_this_one_eV": [0.0, 0.09], "correction_for_the_hole's_images_already_included_eV": 2.59}}, {"line": "C 1s", "atom": "C3", "which_is": "C in C5HF6O2, bonded to O and 2 C", "atoms_like_it_with_itself": 2, "bond_lengths_ang": {"O": [1.24], "C": [1.41, 1.55]}, "height_over_the_clean_face's_outermost_heavy_atom_ang": 2.0, "doubt": "Its energy was slow to settle, probably as electrons drifted into a level that the hole pulls down. So every functional's value may include some or all of that transfer, and a measured line may be split, or lie higher. ", "binding_energy_eV": {"r²SCAN": 292.91, "HSE06": 293.24, "PBEsol": 292.81}, "shifts": [{"from": "free Hhfac's C bonded to O and 2 C (the mean of 2 such atoms, at 294.40 eV in r²SCAN, which lie from 294.33 to 294.47)", "eV": {"r²SCAN": -1.48, "HSE06": -1.36, "PBEsol": -1.5}, "initial-state_part_in_r²SCAN_eV": 0.08, "final-state_part_in_r²SCAN_eV": -1.56}], "in_r²SCAN": {"bader_charge_without_and_with_the_hole_e": [0.89, -0.19], "species'_gain_of_bader_electrons_with_the_hole": 0.3, "correction_for_the_hole's_images_already_included_eV": 2.59}}, {"line": "F 1s", "atom": "F4", "which_is": "F in C5HF6O2, bonded to C", "atoms_like_it_with_itself": 3, "bond_lengths_ang": {"C": [1.34]}, "height_over_the_clean_face's_outermost_heavy_atom_ang": 2.5, "binding_energy_eV": {"r²SCAN": 693.5, "HSE06": 693.56, "PBEsol": 693.43}, "shifts": [{"from": "free Hhfac's F bonded to C (the mean of 6 such atoms, at 694.49 eV in r²SCAN, which lie from 694.41 to 694.63)", "eV": {"r²SCAN": -0.99, "HSE06": -0.97, "PBEsol": -1.02}, "initial-state_part_in_r²SCAN_eV": 0.03, "final-state_part_in_r²SCAN_eV": -1.02}], "in_r²SCAN": {"bader_charge_without_and_with_the_hole_e": [-0.66, 0.07], "species'_gain_of_bader_electrons_with_the_hole": 0.1, "range_of_the_like_atoms'_initial-state_shifts_from_this_one_eV": [0.0, 0.09], "correction_for_the_hole's_images_already_included_eV": 2.8}}, {"line": "F 1s", "atom": "F5", "which_is": "F in C5HF6O2, bonded to C", "atoms_like_it_with_itself": 2, "bond_lengths_ang": {"C": [1.33]}, "height_over_the_clean_face's_outermost_heavy_atom_ang": 2.2, "binding_energy_eV": {"r²SCAN": 694.05, "HSE06": 694.1, "PBEsol": 693.96}, "shifts": [{"from": "free Hhfac's F bonded to C (the mean of 6 such atoms, at 694.49 eV in r²SCAN, which lie from 694.41 to 694.63)", "eV": {"r²SCAN": -0.44, "HSE06": -0.43, "PBEsol": -0.49}, "initial-state_part_in_r²SCAN_eV": 0.65, "final-state_part_in_r²SCAN_eV": -1.09}], "in_r²SCAN": {"bader_charge_without_and_with_the_hole_e": [-0.66, 0.07], "species'_gain_of_bader_electrons_with_the_hole": 0.1, "correction_for_the_hole's_images_already_included_eV": 2.73}}, {"line": "C 1s", "atom": "C6", "which_is": "C in C5HF6O2, bonded to 3 F and C", "atoms_like_it_with_itself": 1, "bond_lengths_ang": {"F": [1.34, 1.34, 1.35], "C": [1.55]}, "height_over_the_clean_face's_outermost_heavy_atom_ang": 2.6, "binding_energy_eV": {"r²SCAN": 297.74, "HSE06": 298.03, "PBEsol": 297.5}, "shifts": [{"from": "free Hhfac's C bonded to 3 F and C (the mean of 2 such atoms, at 298.93 eV in r²SCAN, which lie from 298.76 to 299.11)", "eV": {"r²SCAN": -1.19, "HSE06": -1.17, "PBEsol": -1.22}, "initial-state_part_in_r²SCAN_eV": -0.05, "final-state_part_in_r²SCAN_eV": -1.14}], "in_r²SCAN": {"bader_charge_without_and_with_the_hole_e": [1.86, 0.92], "species'_gain_of_bader_electrons_with_the_hole": 0.12, "correction_for_the_hole's_images_already_included_eV": 2.78}}, {"line": "C 1s", "atom": "C7", "which_is": "C in C5HF6O2, bonded to 3 F and C", "atoms_like_it_with_itself": 1, "bond_lengths_ang": {"F": [1.32, 1.33, 1.38], "C": [1.53]}, "height_over_the_clean_face's_outermost_heavy_atom_ang": 2.2, "doubt": "Its energy was slow to settle, probably as electrons drifted into a level that the hole pulls down. So every functional's value may include some or all of that transfer, and a measured line may be split, or lie higher. ", "binding_energy_eV": {"r²SCAN": 298.15, "HSE06": 298.47, "PBEsol": 297.89}, "shifts": [{"from": "free Hhfac's C bonded to 3 F and C (the mean of 2 such atoms, at 298.93 eV in r²SCAN, which lie from 298.76 to 299.11)", "eV": {"r²SCAN": -0.78, "HSE06": -0.73, "PBEsol": -0.83}, "initial-state_part_in_r²SCAN_eV": 0.52, "final-state_part_in_r²SCAN_eV": -1.3}], "in_r²SCAN": {"bader_charge_without_and_with_the_hole_e": [1.8, 0.88], "species'_gain_of_bader_electrons_with_the_hole": 0.16, "correction_for_the_hole's_images_already_included_eV": 2.71}}, {"line": "C 1s", "atom": "C8", "which_is": "C in C5HF6O2, bonded to H and 2 C", "atoms_like_it_with_itself": 1, "bond_lengths_ang": {"H": [1.08], "C": [1.38, 1.41]}, "height_over_the_clean_face's_outermost_heavy_atom_ang": 2.3, "binding_energy_eV": {"r²SCAN": 290.34, "HSE06": 290.36, "PBEsol": 290.34}, "shifts": [{"from": "free Hhfac's C bonded to H and 2 C", "eV": {"r²SCAN": -1.45, "HSE06": -1.47, "PBEsol": -1.47}, "initial-state_part_in_r²SCAN_eV": -0.13, "final-state_part_in_r²SCAN_eV": -1.32}], "in_r²SCAN": {"bader_charge_without_and_with_the_hole_e": [0.23, -1.22], "species'_gain_of_bader_electrons_with_the_hole": 0.17, "correction_for_the_hole's_images_already_included_eV": 2.69}}, {"line": "Hf 4f7/2", "atom": "Hf9", "which_is": "surface Hf bonded to 6 O, and to O of the species", "atoms_like_it_with_itself": 2, "bond_lengths_ang": {"O": [1.98, 2.07, 2.13, 2.24, 2.28, 2.32], "species O": [2.2]}, "height_over_the_clean_face's_outermost_heavy_atom_ang": -0.8, "binding_energy_eV": {"r²SCAN": 21.42, "HSE06": 21.4, "PBEsol": 21.1}, "shifts": [{"from": "the substrate's own line", "eV": {"r²SCAN": -0.15, "HSE06": -0.13, "PBEsol": -0.14}, "initial-state_part_in_r²SCAN_eV": -0.28, "final-state_part_in_r²SCAN_eV": 0.13}], "in_r²SCAN": {"bader_charge_without_and_with_the_hole_e": [2.67, 2.82], "range_of_the_like_atoms'_initial-state_shifts_from_this_one_eV": [0.0, 0.27], "correction_for_the_hole's_images_already_included_eV": 2.3}}, {"line": "O 1s", "atom": "O10", "which_is": "surface O bonded to H and 2 Hf", "atoms_like_it_with_itself": 1, "bond_lengths_ang": {"H": [0.96], "Hf": [2.16, 2.2]}, "height_over_the_clean_face's_outermost_heavy_atom_ang": 0.1, "binding_energy_eV": {"r²SCAN": 537.1, "HSE06": 537.11, "PBEsol": 537.12}, "shifts": [{"from": "the substrate's own line", "eV": {"r²SCAN": 1.62, "HSE06": 1.62, "PBEsol": 1.47}, "initial-state_part_in_r²SCAN_eV": 0.45, "final-state_part_in_r²SCAN_eV": 1.17}], "in_r²SCAN": {"bader_charge_without_and_with_the_hole_e": [-1.3, -0.82], "correction_for_the_hole's_images_already_included_eV": 2.37}}, {"line": "Hf 4f7/2", "atom": "Hf11", "which_is": "surface Hf bonded to 6 O, and to F of the species", "atoms_like_it_with_itself": 1, "bond_lengths_ang": {"O": [2.01, 2.07, 2.1, 2.15, 2.22, 2.27], "species F": [2.48]}, "height_over_the_clean_face's_outermost_heavy_atom_ang": -1.2, "binding_energy_eV": {"r²SCAN": 21.84, "HSE06": 21.85, "PBEsol": 21.5}, "shifts": [{"from": "the substrate's own line", "eV": {"r²SCAN": 0.27, "HSE06": 0.31, "PBEsol": 0.26}, "initial-state_part_in_r²SCAN_eV": 0.2, "final-state_part_in_r²SCAN_eV": 0.07}], "in_r²SCAN": {"bader_charge_without_and_with_the_hole_e": [2.65, 2.78], "correction_for_the_hole's_images_already_included_eV": 2.25}}], "agreement_of_the_functionals": {"shifts_whose_sign_they_agree_on": 12, "shifts_whose_sign_they_disagree_on": 0, "their_mean_span": "0.07 eV, or 7% of the shifts' mean size"}, "clean_face's_top_atoms'_binding_energies_in_r²SCAN_eV": ["O bonded to 2 Hf, 0.0 Å deep: 534.35", "Hf bonded to 6 O, 1.4 Å deep: 21.67", "O bonded to 3 Hf, 0.5 Å deep: 535.17", "Hf bonded to 7 O, 1.4 Å deep: 21.33", "O bonded to 4 Hf, 2.2 Å deep: 535.37", "O bonded to 3 Hf, 1.0 Å deep: 535.04", "O bonded to 3 Hf, 2.5 Å deep: 535.28"], "structure": {"about": "In Å, with z along the outward normal. The atoms with lines are numbered, and the rest of the species and the slab's nearest atoms follow.", "cell_ang": [[11.87, 0.0, 0.0], [-4.945, 11.033, 0.0], [0.0, 0.0, 23.0]], "atoms": ["F1 0.00 0.00 0.00", "O2 5.08 0.20 0.02", "C3 4.35 0.91 0.73", "F4 4.14 3.23 1.26", "F5 0.54 -1.90 0.91", "C6 4.98 2.18 1.34", "C7 0.85 -0.61 0.91", "C8 3.01 0.64 1.07", "Hf9 5.82 0.10 -2.05", "O10 1.10 -4.42 -1.18", "Hf11 -0.40 -0.16 -2.45", "C 2.30 -0.37 0.47", "O 2.69 -1.13 -0.46", "F 0.55 -0.09 2.09", "F 5.25 1.97 2.64", "F 6.12 2.51 0.73", "H 2.52 1.28 1.79", "H 1.58 -3.88 -0.56", "O 7.42 -0.76 -1.27", "O -0.37 -0.48 -4.43", "O 6.75 -0.64 -3.75", "O 1.58 0.42 -2.53", "O -1.61 -1.73 -1.76", "O 7.09 1.80 -2.22", "Hf 2.77 -1.37 -2.60", "O 0.78 -1.95 -2.35", "Hf -0.54 -3.54 -2.26", "Hf 2.24 -5.34 -2.83", "O -2.42 0.32 -3.22", "O 4.77 -1.88 -2.00", "O -1.01 1.95 -1.84", "O 3.96 0.19 -3.36", "O 4.65 2.08 -1.78", "O 0.46 -4.44 -3.72", "O 0.99 -6.90 -2.34", "O -1.65 -5.41 -1.81", "O 3.12 -3.39 -3.20", "O 3.99 -5.38 -1.72", "Hf 8.39 -1.57 -2.73", "Hf 5.87 3.56 -2.44", "Hf -2.10 0.39 -5.31"]}, "run_times": ["the ground state of a slab in VASP, in PBEsol and then r²SCAN and then HSE06, with its answer to a field (123 atoms): 3,005 s on 16 vCPUs (AMD EPYC).", "a core hole of a slab in VASP, in PBEsol and then r²SCAN and then HSE06, 11 runs (123 atoms): 1,569 to 2,891 s each on 16 vCPUs (AMD EPYC, Intel Xeon)."]}